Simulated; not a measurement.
{"material": "amorphous Zn₃₅In₂₆Si₂₆Hf₁₃ oxide", "nominal_atomic_percent": {"Hf": 5.16, "In": 10.32, "O": 60.32, "Si": 10.32, "Zn": 13.89}, "how_its_cells_were_made": "The learned potential PET-MAD-S 1.6 cooled 6 melts of about 97 atoms (starting temperature 3400 to 4300 K) at 76 to 94 K/ps, with its pressure corrected to DFT's, to 45% of their starting temperature, and then to 300 K in a few ps. VASP, in r²SCAN+rVV10 without spin, then relaxed each glass's atoms and volume at 0 K. Springs kept the hot anions from pairing. So fast a quench leaves more disorder than a real glass has, and the composition may really crystallise or unmix.", "cell": "Number 3 of 6. One cell's values scatter about the glass's.", "atoms_in_the_cell": {"Hf": 5, "In": 10, "O": 59, "Si": 10, "Zn": 14}, "structure": {"method": "A learned potential's quench, last relaxed in r²SCAN+rVV10 by our DFT code.", "cubic_cell_side_angstrom": 10.61, "positions_angstrom": {"Hf": [[6.66, 3.23, 0.69], [2.74, 7.41, 7.36], [2.38, 1.09, 5.15], [9.92, 1.69, 0.68], [4.35, 8.32, 1.58]], "In": [[9.78, 6.82, 7.45], [1.39, 3.08, 2.91], [2.8, 3.06, 7.52], [0.09, 0.69, 8.32], [0.61, 6.36, 4.35], [5.71, 5.73, 6.53], [6.87, 10.45, 10.58], [0.95, 9.84, 2.39], [7.82, 0.41, 3.09], [10.2, 9.46, 5.4]], "O": [[3.9, 0.2, 5.99], [3.17, 3.07, 5.41], [7.02, 5.07, 10.46], [4.68, 2.2, 7.9], [10.57, 8.46, 0.78], [9.47, 10.23, 7.16], [1.19, 10.27, 4.48], [3.67, 8.86, 8.27], [10.11, 2.45, 9.35], [9.49, 5.17, 8.51], [6.83, 6.65, 4.92], [1.03, 0.43, 0.61], [5.61, 7.61, 0.01], [5.06, 4.62, 4.85], [7.81, 3.02, 4.5], [9.3, 0.0, 10.01], [9.24, 8.08, 8.99], [5.85, 1.05, 3.65], [1.06, 2.85, 0.94], [6.22, 10.19, 8.64], [6.2, 6.64, 8.39], [5.29, 10.12, 1.24], [0.95, 7.63, 6.43], [2.9, 6.77, 1.51], [5.23, 6.74, 2.65], [7.63, 1.43, 1.14], [3.1, 0.75, 9.68], [10.06, 5.21, 5.62], [0.0, 8.15, 3.51], [3.67, 5.3, 7.68], [7.02, 2.46, 9.24], [4.31, 7.3, 6.14], [2.2, 6.56, 9.24], [6.54, 9.2, 5.86], [0.22, 4.87, 2.88], [7.77, 8.85, 3.58], [1.18, 9.62, 9.03], [2.61, 5.75, 4.79], [6.64, 4.05, 7.31], [4.8, 2.46, 0.76], [9.38, 2.76, 6.62], [7.06, 1.57, 6.73], [8.86, 7.89, 5.84], [0.65, 2.79, 4.85], [1.03, 4.05, 7.26], [2.7, 1.3, 3.09], [6.16, 4.15, 2.36], [2.65, 9.21, 0.77], [8.63, 6.07, 2.22], [2.46, 3.88, 9.54], [8.73, 0.62, 4.95], [4.53, 5.32, 10.21], [8.08, 8.86, 0.68], [9.8, 0.48, 2.36], [1.68, 1.3, 7.08], [0.01, 5.55, 0.38], [4.05, 9.02, 3.47], [3.29, 4.01, 2.97], [9.01, 3.57, 1.25]], "Si": [[3.49, 4.4, 4.54], [9.74, 5.01, 1.64], [5.99, 6.17, 9.95], [0.01, 3.74, 6.04], [6.24, 2.57, 7.8], [3.21, 5.29, 9.25], [9.42, 8.96, 10.3], [2.06, 10.22, 10.23], [8.27, 2.02, 5.63], [7.45, 8.14, 5.03]], "Zn": [[2.9, 2.36, 0.22], [8.5, 3.62, 8.48], [5.14, 10.09, 4.74], [1.3, 7.02, 0.5], [0.36, 4.3, 9.47], [6.91, 5.8, 3.09], [4.46, 1.03, 2.17], [5.49, 8.43, 8.62], [4.16, 5.29, 1.81], [4.06, 0.2, 7.98], [5.99, 3.03, 3.96], [8.99, 7.97, 2.24], [7.58, 10.2, 7.25], [4.18, 7.25, 4.26]]}}, "density": {"method": "The volume that VASP's r²SCAN+rVV10 gave after the learned potential's quench.", "known_error": "It was 4% from the measured density (root mean square) in 45 oxide glasses and dense films.", "g_per_cm3": 5.81}, "thermal_conductivity": {"method": "Calculated by the harmonic theory of Allen and Feldman, in r²SCAN+rVV10 without spin, by our plane-wave PAW DFT code. That relaxed the cell's atoms again at its volume, to 0.003 eV/Å, and found its force constants by perturbation theory, at 500 eV and Γ. They were interpolated to 4×4×4 wavevectors, with the long-ranged forces of the Born charges. A mode's diffusivity sums its couplings to the others by the heat flux, and we gave that sum's delta function a Gaussian's standard deviation of 1.1 meV, which is four spacings of the lower half of the modes. The modes have Bose–Einstein statistics, and the structure is frozen at every temperature. Anharmonicity, the long free paths of sound waves, any electrons' heat and a film's interfaces are left out.", "known_error": "It usually reads low, and it failed its check on films. For about 55 bulk oxide glasses at room temperature, it gave a median 0.8 of the measured value, and 0.65 to 1.1 for eight in ten. About a quarter of those were measured as diffusivities, which we multiplied by our own heat capacities. For 19 oxide and nitride films the median was 0.8 too, but that range was 0.5 to 1.6, and it predicted the changes between one laboratory's films no better than assuming none. In–Zn and In–Ga–Zn oxides read 0.45 to 0.75, and no oxide of Hf or Zr could be checked. Other temperatures are nearly unchecked, and the cold values can be much lower still, as Si₃N₄'s was at 100 K.", "at_300_k_w_per_m_k": 0.691, "along_x_y_and_z_at_300_k_w_per_m_k": [0.681, 0.699, 0.694], "by_temperature_w_per_m_k": {"100 K": 0.401, "150 K": 0.52, "200 K": 0.598, "250 K": 0.653, "300 K": 0.691, "400 K": 0.741, "500 K": 0.769, "600 K": 0.786}}, "dielectric_response": {"method": "Perturbation theory in r²SCAN+rVV10 by our DFT code, on a shifted 2×2×2 mesh, with the ions' part from the harmonic modes at Γ. One soft mode can dominate that part in a cell.", "known_error": "These weren't themselves checked against measurements. In 356 oxide cells both constants were a median 2% above those of a method in VASP, whose static constant erred by about 25% against measured oxides. That one was 1.6 to 1.8 times too high for five of nine films with much La or Zr, and only 0.4 to 0.6 of the four highest measured constants, those of Nb₂O₅, SrTa₂O₆, LaLuO₃ and a bismuth borate.", "electronic_dielectric_constant": 3.69, "static_dielectric_constant": 14.5, "mean_born_charges_e": {"Hf": 4.66, "In": 3.28, "O": -2.03, "Si": 3.24, "Zn": 2.21}}, "run_times": ["r²SCAN+rVV10 relaxation, perturbation theory with a field and Allen–Feldman sums in our DFT code (98 atoms): 559 s on 16 vCPUs (AMD EPYC)."]}